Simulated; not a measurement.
{"formula": "PbZn4SiTeO10", "space_group": "Pnma", "property": "band gap under pressure", "method": {"name": "r²SCAN, from cells of slightly less and more volume with the shape and atoms relaxed, at 0 K", "program": "dft", "known_error": "In our tests of r²SCAN on nine mostly stiff crystals without moments, the gap's dE/d ln V was on average 1.0 eV from the measured one and its dE/dP 7 meV per GPa, though a soft crystal's error per GPa can be many times that."}, "notes": ["The slopes leave out spin–orbit coupling, which can change them.", "The remaining notes are on the crystal's structure and ground state.", "The gap in r²SCAN is typically 20 to 30% too narrow, by our tests."], "caution": "Some of these results are doubtful; see the notes after them.", "values": {"gap_slope_with_pressure_meV_per_GPa": null, "gap_slope_with_log_volume_eV": null, "least_direct_gap_slope_with_log_volume_eV": null, "hydrostatic_bulk_modulus_GPa": 116}, "structure": {"cell": {"a": 6.539, "b": 15.584, "c": 8.28}, "sites": [["Pb", "4c", 0.0566, 0.25, 0.0881], ["Zn", "8d", 0.0273, 0.5661, 0.6215], ["Zn", "8d", 0.2147, 0.6358, 0.271], ["Si", "4c", 0.0662, 0.25, 0.5108], ["Te", "4a", 0, 0, 0], ["O", "4c", 0.1948, 0.25, 0.3437], ["O", "4c", 0.22, 0.25, 0.668], ["O", "8d", 0.0247, 0.0858, 0.8296], ["O", "8d", 0.0255, 0.0896, 0.1581], ["O", "8d", 0.0834, 0.6664, 0.4813], ["O", "8d", 0.2075, 0.0148, 0.5058]], "relaxed_in": "r²SCAN", "starting_structure": "a calculated one from the Materials Project"}, "ground_state": {"method": "r²SCAN", "program": "dft", "energy_above_hull_meV_per_atom": 0, "band_gap_eV": 3.19, "band_gap_with_spin_orbit_eV": 3.19, "magnetic_order": "none"}, "notes_on_the_results": {"notes": ["With 2% less and more volume (steps of 0.02 in ln V), and the shape and atoms relaxed, the pressure changes by +2.39 and −2.25 GPa, which is a bulk modulus of 116 GPa. Each 1% of volume changes a by 0.28%, b by 0.39% and c by 0.33%.", "The r²SCAN gap changes by +120 meV when squeezed and by −145 meV when stretched. Those make no single slope. The squeezed side alone gives a dE/d ln V of −6.00 eV and the stretched side −7.23, and neither counts as a result.", "The least direct gap changes by +125 meV when squeezed and by −145 meV when stretched. Those make no single slope. The squeezed side alone gives a dE/d ln V of −6.25 eV and the stretched side −7.23, and neither counts as a result."]}, "run_times": {"this_property": ["r²SCAN relaxation in a fixed cell, 6 runs (68 atoms, 48 k-points): from 40 s (4 steps) to 1.7 min (6 steps) on 16 vCPUs, summing to 7.4 min.", "r²SCAN single point with band energies, 3 runs (68 atoms, 12 k-points, bands at 34 k-points): 22 to 40 s each on 16 vCPUs, summing to 93 s.", "Together these used 2.4 vCPU-hours."]}}